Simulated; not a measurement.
{"layers_of": "CHC", "formula": "C2H", "series": "Only the coverage changes.", "face": "MnP-type RhSi(011)", "about": "Part of a network of reactions for the thermal atomic layer deposition of RhSi on itself. The slab was cut from the crystal at rev-vdW-DF2's lattice (a = 5.570, b = 3.107, c = 6.393 Å), and is 7.0 Å thick, with its lowest 50% of atoms held and Si outermost. In rev-vdW-DF2 it had the lowest surface energy of 38 endings of 9 low-index faces that aren't polar, each in its smallest cell, at chemical potentials midway between those of the film's equilibria with its two neighbouring solids. In rev-vdW-DF2's tests of this slab with Cl, CO and an adatom, a finer k-mesh than the energies' moved an energy of adsorption by up to 0.02 eV (1.2%), and more held layers by 0.05 eV (3.8%), where the percentages are of those energies' mean size. The film is taken to be this form of the crystal, though it may grow in another, or be amorphous.", "method": "Plane-wave PAW DFT in our DFT code. rev-vdW-DF2 made the structures and vibrations, from starts that learned potentials proposed, and r²SCAN+rVV10, optB88-vdW and RPBE are single points on those structures. optB88-vdW is close kin to rev-vdW-DF2, so their agreement shows little. RPBE has no dispersion, so it binds large fragments too weakly, to the slab and to each other. A star marks what is adsorbed. Energies are electronic, with no zero-point energy unless they say so. PET-MAD ran with D3 dispersion. The slab is Rh48Si48, with its lowest 48 atoms held, in a cell of 1.58 nm² by 25 Å, with a dipole correction. Its k-mesh is 2×2 shifted for structures and 2×2 shifted for energies, which are extrapolated from a Gaussian smearing of 0.2 eV. Each energy had a search for lower electronic states. rev-vdW-DF2's also tested for a magnet, and the other methods have spin only where it found one. Each layer is the lowest that was found with every copy whole and touching the slab, and with no atom of the slab over about 1.8 Å from its site. It has to repeat with the cell, so an order that doesn't fit is missed. Copies may not come within bonding distance, of about 1.25 single bonds, except by metal, Si or B atoms, or as bare P. Nothing here tests a layer against breaking up, or against a compound of the film.", "known_errors": ["Against 9 binding energies of H, O and small molecules on Ru, Rh and Ir, derived from measurements, the mean absolute error was 0.33 eV (29% of the mean size) in rev-vdW-DF2, 0.49 (43%) in r²SCAN+rVV10, 0.33 (29%) in optB88-vdW and 0.29 (25%) in RPBE. In rev-vdW-DF2, all of them were too strong. RPBE's error is mostly that of NH₃ and two alkanes, which it binds too weakly or not at all. In rev-vdW-DF2, 7 differences between them of over 0.2 eV (0.61 on average) were 25% off, and 100% had the right sign. So rev-vdW-DF2 missed our pass mark (0.2 eV and 25%, with differences under 50% off and 85% right in sign). Trends between faces are barely tested. No measured case had a halogen, a precursor or a large ligand, or was on Mo or a compound.", "Against the 7 densest layers seen in vacuum on Ru and Rh, the mean absolute error was 0.10 of a layer (17% of the mean size) in rev-vdW-DF2, 0.14 (23%) in r²SCAN+rVV10, 0.10 (17%) in optB88-vdW and 0.08 (14%) in RPBE. Ours end where one more molecule binds by under 30 kT, partly at assumed temperatures, and Cl's and Br's were 56% and 31% too dense in rev-vdW-DF2, though slow sticking may limit the measured ones. Against 2 measured falls of binding with coverage on Ru, the mean absolute error was 0.18 eV (41% of the mean size) in rev-vdW-DF2, 0.15 (34%) in r²SCAN+rVV10, 0.18 (40%) in optB88-vdW and 0.07 (16%) in RPBE. So rev-vdW-DF2 met our pass mark (20% in the layers, and 0.2 eV and 50% in the falls). No measured case was of a large ligand, or on Mo or a compound.", "For 42 random fragments and faces, a search twice as long from another seed differed by 0.010 eV a copy on average over 216 counts (4% of their mean change with coverage), and 0.24 at worst, where no atom of the slab had moved by over 0.8 Å. Where one had, it was 0.037 eV a copy on average over 69 counts (11% of their mean change with coverage), and 0.23 at worst.", "In 54 random cases with no spin in the narrower cells, VASP's r²SCAN+rVV10 gave the changes in a copy's mean energy with coverage within 0.011 eV of this program's on average (2.4% of their mean size), and 0.05 eV at worst."], "search": "At each count the learned potential PET-MAD began 64 to 128 relaxations, of ordered and random arrangements and of changes to the lowest. Another learned potential also ranked the lowest, with short anneals. DFT relaxed up to 4 of each count, and a lower one may exist.", "reaction": "2 CH4(g) → CHC* + 3.5 H2(g)", "how_to_read": "A further copy's energy is the mean for those added since the row before. Structures have z from the clean slab's highest atom. Distances between copies leave out H. Only the last listed copy vibrates, with everything else still, and it needn't be a typical one.", "clean_face_in_rev-vdW-DF2": {"sides_Å": [[13.22, 0.0], [-5.57, 11.98]], "repeats_of_its_smallest_cell": 4, "work_function_eV": 4.84, "highest_atoms_Å": "Si 11.71 0.80 -1.38; Si 7.02 3.80 -1.38; Si -2.37 9.79 -1.38; Si 2.32 6.80 -1.38; Si 4.75 9.46 -1.38; Si 5.62 0.48 -1.38; Si 9.45 6.47 -1.38; Si 0.93 3.47 -1.38; Rh 2.45 9.17 -0.78; Rh 3.32 0.18 -0.78; Rh 7.15 6.17 -0.78; Rh -1.38 3.18 -0.78; Rh 7.72 1.59 -0.78; Rh 3.02 4.59 -0.78; Rh 6.85 10.58 -0.78; Rh -1.67 7.58 -0.78; Rh 4.15 11.64 -0.54; Rh 5.02 2.65 -0.54; Rh 8.85 8.64 -0.54; Rh 0.33 5.65 -0.54; Rh 4.55 7.17 -0.54; Rh -0.15 10.17 -0.54; Rh 9.24 4.18 -0.54; Rh 0.72 1.18 -0.54; Si 9.94 1.96 0.00; Si 5.25 4.96 0.00; Si -4.14 10.95 0.00; Si 0.55 7.96 0.00; Si 1.85 11.34 0.00; Si 2.72 2.35 0.00; Si 6.54 8.35 0.00; Si -1.97 5.35 0.00"}, "layers": [{"copies": 1, "per_nm²": 0.6, "each_further_copy_eV": {"rev-vdW-DF2": 3.32, "r²SCAN+rVV10": 3.56, "optB88-vdW": 3.35, "RPBE": 3.91, "range": "0.59 eV, 17% of their mean size (0.24 eV without RPBE)", "signs": "agree"}, "in_rev-vdW-DF2": {"copies_by_their_bonds": {"C to 1 Rh and 1 Si; C to 2 Rh and 1 Si": 1}, "bonds_to_the_slab_Å": {"C–Rh": "2.14 to 2.33", "C–Si": "1.78 to 1.85"}, "mean_bader_charge_e": -1.68, "work_function_eV": 4.75, "largest_move_of_a_slab_atom_Å": 0.38, "the_last_copy's_wavenumbers_cm-1": "224 312 444 563 637 748 1075 1295 3057", "structure_Å": "C -1.15 6.47 0.96; C 0.12 6.77 1.47; H 0.57 6.32 2.36"}}, {"copies": 4, "per_nm²": 2.5, "each_further_copy_eV": {"rev-vdW-DF2": 3.3, "r²SCAN+rVV10": 3.57, "optB88-vdW": 3.31, "RPBE": 3.89, "range": "0.59 eV, 17% of their mean size (0.27 eV without RPBE)", "signs": "agree"}, "mean_of_all_copies_eV": {"rev-vdW-DF2": 3.3, "r²SCAN+rVV10": 3.57, "optB88-vdW": 3.32, "RPBE": 3.89}, "in_rev-vdW-DF2": {"copies_by_their_bonds": {"C to 1 Rh and 1 Si; C to 2 Rh and 1 Si": 4}, "bonds_to_the_slab_Å": {"C–Rh": "2.14 to 2.34", "C–Si": "1.79 to 1.85"}, "to_the_nearest_other_copy_Å": "4.78", "mean_bader_charge_e": -1.69, "work_function_eV": 4.48, "largest_move_of_a_slab_atom_Å": 0.46, "the_last_copy's_wavenumbers_cm-1": "222 310 444 561 640 748 1077 1287 3050", "structure_Å": "C 8.21 0.42 0.93; C 9.48 0.72 1.47; H 9.93 0.25 2.35; C 7.34 9.41 0.93; C 8.61 9.70 1.47; H 9.06 9.24 2.35; C 3.52 3.42 0.93; C 4.78 3.71 1.47; H 5.23 3.25 2.35; C -1.18 6.41 0.93; C 0.09 6.71 1.46; H 0.54 6.25 2.35"}}, {"copies": 5, "per_nm²": 3.2, "each_further_copy_eV": {"rev-vdW-DF2": 4.11, "r²SCAN+rVV10": 4.43, "optB88-vdW": 4.06, "RPBE": 4.74, "range": "0.68 eV, 16% of their mean size (0.37 eV without RPBE)", "signs": "agree"}, "mean_of_all_copies_eV": {"rev-vdW-DF2": 3.46, "r²SCAN+rVV10": 3.74, "optB88-vdW": 3.47, "RPBE": 4.06}, "in_rev-vdW-DF2": {"copies_by_their_bonds": {"C to 1 Rh and 1 Si; C to 2 Rh and 1 Si": 3, "C to 1 Rh and 1 Si; C to 2 Rh and 2 Si": 1, "C to 2 Rh": 1}, "bonds_to_the_slab_Å": {"C–Rh": "1.99 to 2.37", "C–Si": "1.78 to 2.42"}, "to_the_nearest_other_copy_Å": "3.42 to 4.42", "mean_bader_charge_e": -1.43, "work_function_eV": 4.37, "largest_move_of_a_slab_atom_Å": 0.46, "the_last_copy_is_bonded": "C to 2 Rh", "the_last_copy's_wavenumbers_cm-1": "95 125 297 306 407 518 630 1883 3332", "structure_Å": "C 8.22 0.43 0.96; C 9.48 0.72 1.49; H 9.93 0.26 2.37; C 7.39 9.42 0.96; C 8.66 9.71 1.48; H 9.12 9.25 2.36; C 3.51 3.42 0.94; C 4.76 3.75 1.48; H 5.21 3.31 2.38; C -1.11 6.42 0.98; C 0.16 6.73 1.50; H 0.62 6.28 2.38; C 7.82 5.19 1.01; C 8.25 4.49 1.95; H 8.53 3.99 2.85"}}, {"copies": 8, "per_nm²": 5.1, "mean_of_all_copies_eV": {"rev-vdW-DF2": 3.71, "r²SCAN+rVV10": 4.02, "optB88-vdW": 3.64, "RPBE": 4.23}, "in_rev-vdW-DF2": {"copies_by_their_bonds": {"C to 1 Si": 3, "C to 1 Rh and 1 Si; C to 2 Rh and 1 Si": 3, "C to 1 Rh and 1 Si; C to 1 Si": 1, "C to 1 Rh; C to 1 Rh and 1 Si": 1}, "bonds_to_the_slab_Å": {"C–Rh": "1.93 to 2.35", "C–Si": "1.78 to 2.12"}, "to_the_nearest_other_copy_Å": "2.87 to 4.37", "mean_bader_charge_e": -1.11, "work_function_eV": 4.28, "largest_move_of_a_slab_atom_Å": 1.43, "the_last_copy_is_bonded": "C to 1 Rh and 1 Si; C to 2 Rh and 1 Si", "the_last_copy's_wavenumbers_cm-1": "257 350 456 615 699 773 1081 1208 3032", "structure_Å": "C 2.49 1.04 2.54; C 2.45 0.63 3.68; H 2.40 0.27 4.69; C 7.46 6.83 2.68; C 7.85 6.39 3.75; H 8.18 6.00 4.69; C -2.31 7.00 1.08; C -2.47 6.03 1.91; H -2.82 5.66 2.86; C 1.10 9.16 0.92; C 0.89 10.44 1.45; H 0.30 10.68 2.34; C 10.13 1.71 2.01; C 10.26 1.60 3.22; H 10.39 1.48 4.28; C 7.35 9.21 0.79; C 8.59 9.61 1.37; H 9.06 9.14 2.24; C 4.94 7.59 1.53; C 3.69 7.54 1.52; H 2.71 7.56 1.97; C 3.37 3.28 0.71; C 4.59 3.64 1.36; H 4.99 3.18 2.27"}}, {"copies": 10, "per_nm²": 6.3, "mean_of_all_copies_eV": {"rev-vdW-DF2": 3.76, "r²SCAN+rVV10": 4.08, "optB88-vdW": 3.69, "RPBE": 4.31}, "in_rev-vdW-DF2": {"copies_by_their_bonds": {"C to 1 Si": 3, "C to 1 Rh and 1 Si; C to 1 Si": 3, "C to 1 Rh and 1 Si; C to 2 Rh and 1 Si": 2, "C to 1 Rh; C to 1 Rh and 1 Si": 2}, "bonds_to_the_slab_Å": {"C–Rh": "1.94 to 2.29", "C–Si": "1.83 to 2.17"}, "to_the_nearest_other_copy_Å": "2.97 to 3.57", "mean_bader_charge_e": -0.99, "work_function_eV": 4.22, "largest_move_of_a_slab_atom_Å": 1.31, "the_last_copy_is_bonded": "C to 1 Rh; C to 1 Rh and 1 Si", "the_last_copy's_wavenumbers_cm-1": "213 335 386 436 467 692 930 1575 3044", "structure_Å": "C 6.79 6.79 2.62; C 7.14 6.22 3.64; H 7.44 5.71 4.53; C 10.08 -0.01 1.25; C 10.21 1.04 1.98; H 10.45 1.42 2.96; C 3.42 3.19 0.73; C 4.64 3.56 1.37; H 5.06 3.09 2.27; C 1.44 11.40 2.04; C 1.22 11.45 3.24; H 1.02 11.53 4.29; C 7.26 9.18 0.73; C 8.47 9.56 1.37; H 8.89 9.10 2.27; C 4.51 8.07 1.21; C 3.37 8.71 1.26; H 2.85 9.14 2.12; C 0.69 6.01 1.27; C 0.78 7.08 1.98; H 1.04 7.47 2.96; C 2.90 0.80 2.61; C 3.22 0.21 3.63; H 3.50 -0.32 4.52; C 9.46 4.69 1.34; C 10.39 5.34 1.97; H 10.62 5.82 2.91; C 0.65 2.11 1.19; C -0.50 2.74 1.23; H -1.02 3.17 2.09"}}, {"copies": 12, "per_nm²": 7.6, "mean_of_all_copies_eV": {"rev-vdW-DF2": 3.87, "r²SCAN+rVV10": 4.21, "optB88-vdW": 3.79, "RPBE": 4.47}, "in_rev-vdW-DF2": {"copies_by_their_bonds": {"C to 1 Si": 5, "C to 1 Rh and 1 Si; C to 2 Rh": 2, "C to 1 Rh; C to 2 Rh": 2, "C to 1 Rh; C to 1 Rh and 1 Si": 1, "C to 1 Rh and 1 Si": 1, "C to 1 Rh and 1 Si; C to 2 Rh and 2 Si": 1}, "bonds_to_the_slab_Å": {"C–Rh": "1.89 to 2.47", "C–Si": "1.82 to 2.40"}, "to_the_nearest_other_copy_Å": "2.80 to 3.17", "mean_bader_charge_e": -0.79, "work_function_eV": 3.98, "largest_move_of_a_slab_atom_Å": 1.06, "the_last_copy_is_bonded": "C to 1 Rh; C to 2 Rh", "the_last_copy's_wavenumbers_cm-1": "177 206 304 335 448 577 682 1850 3319", "structure_Å": "C 6.54 8.35 2.13; C 6.62 8.37 3.35; H 6.69 8.41 4.42; C 0.13 11.27 1.06; C -1.15 11.56 1.13; H -1.81 11.61 2.00; C 5.49 4.66 2.07; C 5.59 4.49 3.27; H 5.71 4.31 4.32; C -3.34 7.60 0.83; C -2.36 6.82 1.27; H -1.72 7.01 2.14; C -1.26 2.17 1.28; C -0.13 1.54 1.41; H 0.43 1.19 2.28; C 9.28 3.67 1.87; C 8.58 4.68 2.00; H 8.00 5.53 2.30; C -4.04 10.69 2.10; C -3.93 10.62 3.31; H -3.84 10.53 4.38; C 2.85 2.09 2.11; C 3.00 1.90 3.30; H 3.14 1.75 4.36; C 1.30 5.08 1.02; C 2.39 4.81 1.58; H 3.05 4.66 2.43; C 9.11 0.90 0.82; C 8.81 -0.25 1.53; H 9.33 -0.63 2.41; C 0.41 7.99 2.05; C 0.31 8.11 3.26; H 0.26 8.21 4.32; C 3.15 8.26 0.93; C 3.73 7.53 1.75; H 4.11 7.06 2.64"}}, {"copies": 14, "per_nm²": 8.8, "mean_of_all_copies_eV": {"rev-vdW-DF2": 3.9, "r²SCAN+rVV10": 4.24, "optB88-vdW": 3.81, "RPBE": 4.51}, "in_rev-vdW-DF2": {"copies_by_their_bonds": {"C to 1 Si": 7, "C to 1 Rh; C to 2 Rh": 6, "C to 1 Rh and 1 Si; C to 2 Rh": 1}, "bonds_to_the_slab_Å": {"C–Rh": "1.97 to 2.46", "C–Si": "1.83 to 1.84"}, "to_the_nearest_other_copy_Å": "2.92 to 3.19", "mean_bader_charge_e": -0.59, "work_function_eV": 3.77, "largest_move_of_a_slab_atom_Å": 0.38, "the_last_copy_is_bonded": "C to 1 Rh and 1 Si; C to 2 Rh", "the_last_copy's_wavenumbers_cm-1": "114 218 311 352 498 641 826 1711 3113", "structure_Å": "C 3.15 8.26 0.91; C 3.74 7.56 1.75; H 4.06 7.05 2.64; C -4.39 11.00 2.09; C -4.67 11.05 3.27; H -4.91 11.09 4.31; C -2.85 7.83 0.94; C -3.79 8.00 1.74; H -4.38 8.06 2.64; C 5.14 4.85 2.17; C 5.04 4.80 3.38; H 4.97 4.74 4.45; C 2.05 11.21 2.14; C 2.25 11.10 3.33; H 2.43 11.00 4.38; C 7.81 5.15 0.96; C 8.29 4.34 1.77; H 8.57 3.75 2.62; C 10.25 1.83 2.06; C 10.49 1.73 3.25; H 10.71 1.64 4.30; C -2.06 5.28 2.19; C -2.08 5.23 3.40; H -2.13 5.21 4.47; C 0.51 7.88 2.18; C 0.44 7.85 3.40; H 0.39 7.81 4.47; C 2.53 2.20 2.10; C 2.45 2.06 3.30; H 2.35 1.94 4.36; C -1.60 11.24 0.92; C -1.05 10.53 1.78; H -0.70 10.03 2.67; C 6.59 1.75 0.93; C 5.65 1.86 1.75; H 5.00 1.87 2.60; C 1.90 4.80 0.92; C 1.01 4.93 1.78; H 0.39 4.97 2.65; C 6.05 9.68 1.17; C 5.60 10.87 1.24; H 5.43 11.70 1.92"}}, {"copies": 16, "per_nm²": 10.1, "each_further_copy_eV": {"rev-vdW-DF2": 4.3, "r²SCAN+rVV10": 4.68, "optB88-vdW": 4.22, "RPBE": 5.18, "range": "0.96 eV, 21% of their mean size (0.46 eV without RPBE)", "signs": "agree"}, "mean_of_all_copies_eV": {"rev-vdW-DF2": 3.95, "r²SCAN+rVV10": 4.3, "optB88-vdW": 3.86, "RPBE": 4.59}, "in_rev-vdW-DF2": {"copies_by_their_bonds": {"C to 1 Si": 8, "C to 1 Rh; C to 2 Rh": 8}, "bonds_to_the_slab_Å": {"C–Rh": "1.95 to 2.47", "C–Si": "1.82 to 1.84"}, "to_the_nearest_other_copy_Å": "2.80 to 2.99", "mean_bader_charge_e": -0.55, "work_function_eV": 3.67, "largest_move_of_a_slab_atom_Å": 0.36, "the_last_copy_is_bonded": "C to 1 Rh; C to 2 Rh", "the_last_copy's_wavenumbers_cm-1": "162 195 268 324 453 577 676 1882 3324", "structure_Å": "C -2.04 5.18 2.15; C -2.05 5.03 3.36; H -2.09 4.90 4.42; C 5.17 4.81 2.16; C 5.06 4.74 3.37; H 4.97 4.65 4.43; C -2.76 7.76 0.93; C -3.66 7.88 1.78; H -4.28 7.90 2.65; C 9.86 1.76 2.09; C 9.77 1.67 3.30; H 9.70 1.56 4.36; C 6.50 8.10 2.17; C 6.50 7.93 3.38; H 6.48 7.77 4.43; C 3.11 8.21 0.91; C 3.61 7.45 1.75; H 3.89 6.88 2.62; C -0.68 2.28 0.93; C -0.12 1.56 1.78; H 0.23 1.09 2.67; C 1.96 11.15 2.14; C 2.09 10.96 3.34; H 2.23 10.78 4.38; C 2.72 2.24 2.17; C 2.75 2.14 3.38; H 2.75 2.06 4.45; C 1.91 4.77 0.91; C 1.00 4.89 1.75; H 0.36 4.92 2.61; C 5.10 11.08 0.97; C 6.16 10.82 1.60; H 6.79 10.70 2.46; C -1.53 11.25 0.91; C -0.98 10.51 1.75; H -0.65 9.98 2.62; C -4.05 10.86 2.19; C -4.07 10.83 3.41; H -4.04 10.78 4.48; C 0.47 7.82 2.15; C 0.35 7.77 3.36; H 0.25 7.70 4.42; C 7.80 5.20 0.91; C 8.29 4.42 1.74; H 8.57 3.83 2.59; C 6.63 1.72 0.88; C 5.74 1.85 1.74; H 5.12 1.88 2.61"}}, {"copies": 17, "per_nm²": 10.7, "mean_of_all_copies_eV": {"rev-vdW-DF2": 4.02, "r²SCAN+rVV10": 4.37, "optB88-vdW": 3.92, "RPBE": 4.66}, "in_rev-vdW-DF2": {"copies_by_their_bonds": {"C to 1 Si": 8, "C to 1 Rh and 1 Si; C to 2 Rh and 1 Si": 3, "C to 1 Rh; C to 1 Rh and 1 Si": 2, "C to 1 Rh and 1 Si": 1, "C to 2 Rh": 1, "C to 1 Rh and 1 Si; C to 2 Rh": 1, "C to 2 Rh and 1 Si; C to 2 Rh and 2 Si": 1}, "bonds_to_the_slab_Å": {"C–Rh": "2.00 to 2.52", "C–Si": "1.81 to 2.41"}, "to_the_nearest_other_copy_Å": "2.72 to 3.05", "mean_bader_charge_e": -0.93, "work_function_eV": 3.77, "largest_move_of_a_slab_atom_Å": 1.47, "the_last_copy_is_bonded": "C to 1 Si", "the_last_copy's_wavenumbers_cm-1": "58 114 280 305 429 620 641 2037 3360", "structure_Å": "C 6.68 8.09 2.12; C 6.78 7.88 3.31; H 6.87 7.70 4.37; C 0.52 5.62 1.35; C 0.77 5.60 2.56; H 0.93 5.61 3.62; C 2.63 7.45 0.10; C 1.85 8.15 1.00; H 2.28 8.58 1.92; C 6.95 5.25 1.03; C 8.09 4.68 1.28; H 8.62 4.49 2.22; C 6.43 1.87 0.97; C 5.87 2.07 2.05; H 5.40 2.28 3.00; C 3.36 10.93 1.81; C 4.31 10.59 2.50; H 5.16 10.30 3.09; C -0.46 8.05 2.84; C -0.72 8.31 4.00; H -0.95 8.56 5.01; C 0.84 2.36 2.69; C -0.02 2.47 3.54; H -0.81 2.56 4.26; C 1.94 -0.19 0.71; C 2.93 0.65 1.24; H 3.74 0.34 1.91; C 8.01 10.77 2.95; C 7.84 11.11 4.10; H 7.68 11.42 5.12; C 9.38 2.02 2.52; C 9.20 1.99 3.72; H 9.03 1.92 4.78; C 10.98 5.04 2.16; C 10.75 5.02 3.36; H 10.58 5.01 4.41; C 0.46 10.89 1.35; C -0.69 10.42 1.53; H -1.60 10.22 2.07; C -3.68 8.89 1.30; C -2.89 7.86 1.31; H -2.70 7.19 2.15; C 11.07 1.15 0.25; C 12.19 0.38 0.72; H 12.32 0.28 1.81; C 4.22 4.00 0.67; C 2.93 3.78 1.17; H 2.52 4.57 1.83; C 4.59 5.77 2.95; C 4.11 5.84 4.07; H 3.71 5.93 5.06"}}, {"copies": 20, "per_nm²": 12.6, "mean_of_all_copies_eV": {"rev-vdW-DF2": 4.35, "r²SCAN+rVV10": 4.73, "optB88-vdW": 4.25, "RPBE": 5.03}, "in_rev-vdW-DF2": {"copies_by_their_bonds": {"C to 1 Si": 8, "C to 1 Rh; C to 1 Rh and 1 Si": 2, "C to 1 Rh and 1 Si": 2, "C to 1 Rh and 1 Si; C to 2 Rh and 1 Si": 2, "C to 1 Rh and 1 Si; C to 3 Rh and 1 Si": 2, "C to 1 Rh; C to 2 Rh": 2, "C to 2 Rh": 2}, "bonds_to_the_slab_Å": {"C–Rh": "1.94 to 2.47", "C–Si": "1.82 to 2.10"}, "to_the_nearest_other_copy_Å": "2.61 to 2.97", "mean_bader_charge_e": -0.81, "work_function_eV": 3.45, "largest_move_of_a_slab_atom_Å": 1.73, "the_last_copy_is_bonded": "C to 2 Rh", "the_last_copy's_wavenumbers_cm-1": "166 223 303 360 439 574 637 1893 3345", "structure_Å": "C -0.06 7.32 3.01; C 0.15 7.28 4.21; H 0.31 7.18 5.26; C 4.82 4.46 3.41; C 4.97 4.32 4.61; H 5.08 4.17 5.67; C 9.00 2.23 2.85; C 8.97 2.24 4.07; H 8.89 2.25 5.14; C -5.05 11.13 2.68; C -5.12 11.20 3.90; H -5.22 11.26 4.96; C 2.27 11.11 2.38; C 2.42 10.83 3.55; H 2.53 10.58 4.59; C 6.96 8.12 2.24; C 7.12 7.95 3.43; H 7.24 7.82 4.49; C -1.24 4.75 2.42; C -1.14 4.34 3.56; H -1.05 4.03 4.59; C 3.41 1.76 2.75; C 3.52 1.27 3.86; H 3.63 0.84 4.84; C 4.35 6.79 2.00; C 4.31 8.03 1.99; H 4.26 9.07 2.28; C 9.53 4.99 1.24; C 9.31 5.52 2.33; H 9.27 6.00 3.29; C 0.94 1.89 1.25; C 0.91 2.42 2.37; H 0.95 2.88 3.34; C -0.43 9.66 1.84; C -0.33 10.84 2.16; H -0.34 11.83 2.58; C -2.07 10.71 -0.10; C -2.85 11.24 0.92; H -2.44 11.46 1.91; C 2.50 7.57 -0.01; C 1.71 8.20 0.93; H 2.16 8.58 1.86; C 6.95 4.31 0.15; C 6.53 5.16 1.15; H 7.24 5.52 1.91; C 11.70 1.32 0.07; C 11.20 2.15 1.05; H 11.79 2.43 1.93; C 5.81 10.70 1.02; C 5.20 11.15 2.00; H 4.84 11.49 2.95; C -2.76 8.02 1.00; C -3.26 8.50 2.02; H -3.67 8.92 2.92; C 1.31 5.24 1.05; C 2.08 5.10 2.03; H 2.38 5.12 3.07; C 6.70 1.65 1.09; C 6.16 2.00 2.15; H 5.86 2.29 3.13"}}], "denser_layers": "With 21 copies PET-MAD's relaxations left no such layer: two copies came within bonding distance (30 starts); one of the slab's atoms left its site (2 starts). DFT didn't try that count. So the last row is where the search ended, and a real layer may saturate before or after it.", "unevenness": "In rev-vdW-DF2 these counts lie above patches of a thinner and a denser layer: 8 (0.22 eV a cell), 12 (0.36 eV a cell). Either the copies gather into islands, or the denser layer rebuilds the face, or the cell or the search missed a lower arrangement.", "lower_structures": ["In rev-vdW-DF2, with 20 in the cell, a start in which two copies came within bonding distance ended 2.50 eV a cell lower, so that layer is at best metastable."], "whether_the_methods_agree_on_further_copies": {"margin_eV": 0.05, "on_each_member's_sign": {"agree": 4, "disagree": 0}, "on_each_pair's_order": {"agree": 5, "disagree": 0, "too_close_to_tell": 1}}, "doubts": ["Some of these results are doubtful; see the notes after them."], "notes_on_the_results": {"doubts": ["With 8, 10, 12, 17, 20 in the cell, atoms of the slab move by up to 1.7 Å, which the listed structures don't show. So those energies include a lifting of atoms or a rebuilding of the face, which wasn't searched for itself. They can lie several eV a cell above the lowest, so no further copy's energy is listed between such a row and the next."]}, "run_times": ["a search for a fragment's layers with the learned potential PET-MAD (168 atoms): 7,034 s on 16 vCPUs (AMD EPYC).", "anneals by molecular dynamics, and relaxations with a learned potential, and not DFT, 10 runs (99 to 156 atoms): 105 to 138 s each on one shared H100.", "relaxations with a learned potential, and not DFT, 10 runs (99 to 156 atoms): 1 to 4 s each on one shared H100.", "rev-vdW-DF2 relaxation of a slab in our DFT code, 40 runs (96 to 156 atoms): 34 to 542 s each on 16 vCPUs (AMD EPYC).", "rev-vdW-DF2 single point on a slab in our DFT code, with a search for lower electronic states, 12 runs (96 to 156 atoms): 30 to 504 s each on 16 vCPUs (AMD EPYC).", "r²SCAN+rVV10 single point on a slab in our DFT code, with a search for lower electronic states, 11 runs (96 to 156 atoms): 138 to 261 s each on 16 vCPUs (AMD EPYC).", "optB88-vdW single point on a slab in our DFT code, with a search for lower electronic states, 11 runs (96 to 156 atoms): 26 to 87 s each on 16 vCPUs (AMD EPYC).", "RPBE single point on a slab in our DFT code, with a search for lower electronic states, 11 runs (96 to 156 atoms): 19 to 67 s each on 16 vCPUs (AMD EPYC).", "rev-vdW-DF2 force constants of an adsorbate by finite differences in our DFT code, 10 runs (99 to 156 atoms): 400 to 702 s each on 16 vCPUs (AMD EPYC)."]}